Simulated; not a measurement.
{"formula": "CaZnO2", "space_group": "Pnma", "property": "lattice thermal conductivity", "of": {"temperature_K": 600}, "method": {"name": "the phonons' Boltzmann equation with three-phonon, four-phonon and isotope scattering, and wave-like tunnelling between branches, on forces from r²SCAN", "program": "The DFT code, phono3py 4.13 and FourPhonon 1.3, with our own scripts for the force constants", "known_error": "In our tests near 300 K, some in PBEsol, crystals that were too anharmonic for this method or had imaginary modes came out at 0.3 to 4 times the measured value."}, "notes": ["The crystal is taken as perfectly ordered, and any mixing of its elements on one kind of site, as in a solid solution, would usually lower the conductivity, and greatly if their masses differ widely.", "Wavevectors q are in the reciprocal axes of the conventional cell.", "The remaining notes are on the crystal's structure and ground state.", "The gap in r²SCAN is typically 20 to 30% too narrow, by our tests."], "caution": "Some of these results are doubtful; see the notes after them.", "structure": {"cell": {"a": 5.58, "b": 3.183, "c": 10.709}, "sites": [["Ca", "4c", 0.1255, 0.25, 0.1417], ["Zn", "4c", 0.3705, 0.25, 0.8887], ["O", "4c", 0.1081, 0.25, 0.7446], ["O", "4c", 0.2471, 0.25, 0.4803]], "relaxed_in": "r²SCAN", "starting_structure": "a calculated one from the Alexandria database"}, "values": {"conductivity_W_per_m_K": null}, "ground_state": {"method": "r²SCAN", "program": "dft", "energy_above_hull_meV_per_atom": 34, "magnetic_order": "none"}, "notes_on_the_results": {"notes": ["The conductivity isn't settled, since at 600 K the calculated widths of its phonons are on average 9.5% of their frequencies, and we trust this perturbation theory only up to 8%. Without four-phonon scattering, whose calculated rates are unsure once they are so high, the mean width would be 5.9%. The fitted force constants give no imaginary phonon.", "The solution itself came to 2.07 W/(m K), as a mean over directions. That and the figures below may be far off, and count as no values. In our tests, crystals that were too anharmonic mostly came out at 0.4 to 0.9 times their measured conductivities, but CuI at 4 times. The force constants were fitted to the forces in 86 randomly displaced supercells, with Born charges found by perturbation theory with r²SCAN.", "By direction, the solution came to 1.61 W/(m K) along a, 2.81 along b and 1.78 along c.", "The heat capacity is 3.31 MJ/(m³ K). In displacements as large as classical thermal motion's, the cubic forces are 28% of the harmonic ones. The strongest bonds set that figure, which says little of a loosely held atom. Over all the modes, most of which carry little heat, the phonons' widths are on average 9.5% of their frequencies, and would be 5.9% without four-phonon scattering. Four-phonon collisions make 23% of the scattering of those that carry the heat.", "Half of the heat is carried by phonons below 130 cm⁻¹, and nine tenths below 311, in a spectrum that reaches 631. Half is carried by free paths of over 1.8 nm, in modes that hold 3.4% of the heat capacity. Half is carried by phonons that are faster than 2.8 km/s, and half by those that live longer than 0.72 ps. These medians follow whichever modes still carry the heat, so more scattering can raise them.", "By frequency, in steps of 50 cm⁻¹ from zero, the shares of the heat are 23, 21, 13, 13, 11, 8, 6 and 2%, with 5% above 400. By branch, counted from the lowest at each wavevector, the first 6 carry 14, 18, 5, 6, 3 and 2%, and the other 42 together 52%.", "These are the 8 modes with the largest shares of the heat on this mesh of 455 wavevectors, each with its number of equivalent wavevectors, its frequency, speed and lifetime, and their joint share: branch 2 at q = (1/7, 0, 1/5), ×4, 43 cm⁻¹, 4.1 km/s, 6.8 ps, 2.6%; branch 2 at q = (0, 1/13, 1/5), ×4, 40 cm⁻¹, 3.5 km/s, 8.7 ps, 2.4%; branch 2 at q = (0, 0, 1/5), ×2, 22 cm⁻¹, 3.5 km/s, 20 ps, 2.3%; branch 2 at q = (1/7, 0, 0), ×2, 30 cm⁻¹, 3.5 km/s, 11 ps, 2.1%; branch 4 at q = (0, 1/13, 0), ×2, 58 cm⁻¹, 5.6 km/s, 4.5 ps, 2.0%; branch 2 at q = (0, 1/13, 0), ×2, 29 cm⁻¹, 3.5 km/s, 11 ps, 1.9%; branch 1 at q = (1/7, 0, 1/5), ×4, 37 cm⁻¹, 3.4 km/s, 6.5 ps, 1.8%; branch 1 at q = (0, 1/13, 0), ×2, 28 cm⁻¹, 3.5 km/s, 10.0 ps, 1.7%. The modes nearest Γ also stand for the longer waves that the mesh misses, so their shares, and those of the lowest frequencies, depend on the mesh. The four-phonon rates are sampled at random, so the lifetime and share of a mode that is scattered mostly that way can be far off.", "It would be 25% higher without four-phonon scattering, the same with one isotope of each element, and 1% lower by relaxation times, which treat every collision as resisting the flow. Tunnelling between modes gives 33% of it, or 0.69 W/(m K), which is left out of the shares of the heat above. Our own correction for the longest sound waves, which phono3py's mesh samples poorly, gives 7% of the conductivity. In grains of 100 nm, whose walls scatter every phonon, it is 1.95 W/(m K), or 94% as much. Of the heat in those grains, tunnelling aside, half is carried below 144 cm⁻¹ and nine tenths below 316, and the lowest three branches carry 32%. With the bulk crystal's tunnelling, the conductivity within such a grain is 1.53 W/(m K) along a, 2.68 along b and 1.65 along c. Tunnelling isn't calculated again for the mean values without four-phonon scattering, with one isotope of each element and in grains, but is held at 0.69 W/(m K).", "By the fitted force constants, the lowest optical mode at Γ is 52 cm⁻¹, moving the atoms mostly along a, with 70% of its kinetic energy on Zn, 20% on Ca and 11% on O; and the lowest mode of the waves that double the cell, at q = (0, 0, 1/2), is 38 cm⁻¹, moving the atoms mostly along a, with 58% of its kinetic energy on Zn, 25% on Ca and 17% on O. Under 40 cm⁻¹ the fit can be off by tens of cm⁻¹, and can hide a weak instability.", "At 600 K its phonons are strongly damped. Heat then also shifts their frequencies, which is left out, and can change the value by a third or more.", "A separate calculation of its harmonic spectrum, by frozen waves, found no imaginary mode at its own wavevectors."]}, "run_times": {"this_property": ["Drawing of randomly displaced supercells: 2 s on 4 vCPUs (AMD EPYC).", "r²SCAN single point, 64 runs: from 9 s (80 atoms, 4 k-points) to 24 s (80 atoms, 2×2×2 k-mesh) on 16 vCPUs (AMD EPYC), summing to 14 min.", "r²SCAN single point, 26 runs: from 18 s to 22 s (both of those: 48 atoms, 2×2×2 k-mesh) on 4 vCPUs (AMD EPYC), summing to 8.7 min.", "r²SCAN DFPT permittivity and Born charges with their ground state (16 atoms, 80 k-points, further k-points of its own for the field's response): 20 s on 16 vCPUs (AMD EPYC).", "phono3py and FourPhonon, phonon Boltzmann transport with three-phonon scattering and randomly sampled four-phonon processes, after a fit of force constants to given forces (16 atoms, 455 three-phonon q-points): 3.8 min on 16 vCPUs (Intel Xeon).", "Together these used 5.4 vCPU-hours."]}}